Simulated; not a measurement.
{"formula": "AgGaS2", "space_group": "I-42d", "property": "the elastic constants, and the bulk, shear and Young's moduli", "method": {"name": "small strains, starting from the crystal as relaxed in BLYP", "program": "our DFT code", "run_in": "BLYP", "as_run": ["Our DFT code strained the relaxed crystal, in BLYP."], "in_general": "The cell is strained slightly along each independent direction, its atoms are relaxed, and the elastic constants are read from the stresses, in the ground state's own method and magnetic order. The moduli are Hill's means for a dense polycrystal at 0 K. They say how a perfect crystal gives at first, and nothing of when it yields or breaks. Our DFT code, VASP or ABINIT gives the forces and stresses, and our own scripts fit the constants to them. Outside our DFT code they also relax the atoms, and they correct VASP's stress for its cutoff."}, "notes": ["Our DFT code strained the relaxed crystal, in BLYP."], "values": {"bulk_modulus_in_GPa": 51, "shear_modulus_in_GPa": 21, "Young's_modulus_in_GPa": 56}, "structure": {"cell": {"a": 5.901, "c": 10.838}, "sites": [["Ag", "4a", 0, 0, 0], ["Ga", "4b", 0, 0, 0.5], ["S", "8d", 0.2898, 0.25, 0.125]], "relaxed_in": "BLYP", "starting_structure": "a measured one from the Crystallography Open Database"}, "notes_on_the_results": {"notes": ["Elastic constants in GPa (atoms relaxed under strains of about 1%, x along a and y in the plane of a and b): C₁₁ = 71.1, C₁₂ = 41.2, C₁₃ = 41.6, C₃₃ = 65.2, C₄₄ = 28.4, C₆₆ = 29.9.", "A polycrystal, by Hill's mean: bulk modulus 50.7 GPa, shear modulus 21.5 GPa, Young's modulus 56.4 GPa, Poisson's ratio 0.31."]}, "run_times": {"this_calculation": ["Our DFT code, BLYP relaxation in a fixed cell for the elastic constants, 2 runs (8 atoms, 288 k-points, 5 steps): 25 to 34 s each on 16 vCPUs (Intel Xeon).", "Our DFT code, BLYP relaxation in a fixed cell for the elastic constants, 3 runs (8 atoms, 288 k-points): from 19 s (2 steps) to 2.4 min (5 steps) on 4 vCPUs (Intel Xeon), summing to 4.9 min.", "Together these used 35 vCPU-minutes."]}}